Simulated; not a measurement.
{"step": "Si3H8* → SiH3SiH2SiH2* + H*", "face": "hexagonal MoSi₂(10-11)", "about": "Part of a network of reactions for the thermal atomic layer deposition of MoSi2 on itself. The slab was cut from the crystal at rev-vdW-DF2's lattice (a = 4.612, c = 6.600 Å), and is 6.8 Å thick, with its lowest 45% of atoms held and Si outermost. In rev-vdW-DF2 it had the lowest surface energy, by only 0.7%, of 24 endings of 6 low-index faces that aren't polar, each in its smallest cell, at chemical potentials midway between those of the film's equilibria with its two neighbouring solids. In rev-vdW-DF2's tests of this slab with Cl, CO and an adatom, a finer k-mesh than the energies' moved an energy of adsorption by up to 0.02 eV (1.5%), a wider cell (where the site was the same) by 0.02 eV (1.3%), and more held layers by 0.03 eV (2.0%), where the percentages are of those energies' mean size. The solid MoSi2 of a cycle's reactions is the usual form, against which this one's static energy is +0.028 eV an atom in rev-vdW-DF2. The film is taken to be this form of the crystal, though it may grow in another, or be amorphous.", "method": "Plane-wave PAW DFT in our DFT code. rev-vdW-DF2 made the structures and vibrations, from starts that learned potentials proposed, and r²SCAN+rVV10, optB88-vdW and RPBE are single points on those structures. optB88-vdW is close kin to rev-vdW-DF2, so their agreement shows little, and RPBE has no dispersion, so it binds large fragments too weakly. A star marks what is adsorbed. Each fragment is alone in its cell on a clean face, where a film that grows is crowded and rough. Energies are electronic, with no zero-point energy unless they say so. The slab is Mo18Si42, with its lowest 27 atoms held, in a cell of 1.07 nm² by 25 Å, with a dipole correction. Its k-mesh is 2×2 shifted for structures and 3×3 for energies, which are extrapolated from a Gaussian smearing of 0.2 eV. Each energy had a search for lower electronic states. rev-vdW-DF2's also tested for a magnet, and the other methods have spin only where it found one. Wavenumbers are with the slab held still, so by the reduced mass the stretch of a bond to one of its atoms is too low, by up to about half where that atom is much the lighter. Reactants and products are each at their lowest found, and apart, from runs that aren't among those timed here. For a metal complex that any cycle doses, a whole silane, H2, O2, O3 and N2O, that is only among the forms in which it lands from the gas. Free molecules and solids were relaxed in rev-vdW-DF2 too, in cells and meshes of their own, and each method has one cutoff for them and the slab. Atoms count as bonded within 1.22 times the sum of their covalent radii plus 0.1 Å, and hollows of different stacking aren't told apart.", "search": "The learned potential PET-MAD began 18 scans and 40 guesses with the bonds half made, and refined the lowest, which it also tried at 24 other places. Another learned potential climbed from 32 copies of the lowest tops. DFT tried 4 of the lowest paths, and a lower one may exist. Moves between sites and conformers are taken to be faster than the step. One calculator jumped between all these structures, which is the likely cause of any warning on its trajectory's energy.", "known_errors": ["Against 15 barriers of small molecules on Ru, Rh, Ir and NiAl, derived from measurements (three are those of functionals that match molecular beams, one of them RPBE), the mean absolute error was 0.41 eV (46% of the mean size) in rev-vdW-DF2, 0.50 (55%) in r²SCAN+rVV10, 0.35 (39%) in optB88-vdW and 0.16 (18%) in RPBE. On average rev-vdW-DF2 put the 7 from the gas 0.56 eV (77%) too low, the 5 splittings on the surface 0.29 eV (31%) too low and the 3 recombinations 0.28 eV (22%) too high. In rev-vdW-DF2, 29 differences between them of over 0.2 eV (0.87 on average) were 58% off, and 86% had the right sign. So rev-vdW-DF2 missed our pass mark (0.2 eV and 25%, with differences under 50% off and 85% right in sign). RPBE met it. Trends between faces are barely tested. No measured case had a halogen, a precursor or a large ligand, or was on Mo or a silicide.", "A random 162 steps were searched again on PET-MAD alone, about three times as hard and from another seed. In rev-vdW-DF2 its top was over 0.1 eV lower (about 14% of a typical barrier) in 24, and that much higher in 11. Only 10 of the lower ones were converged saddles that lead to the products, and those were at most 0.5 eV lower.", "As a test of the program alone, VASP made r²SCAN+rVV10 single points on the same structures for 1099 steps of smaller fragments without spin. Its barriers differed from our DFT code's by a mean 0.004 eV (0.6% of their mean size), and by at most 0.03."], "outcome": "The top is a saddle that was converged on DFT's forces, with a negative curvature along its mode. DFT relaxations from its two sides gave the structures before and after it. Those could stop at 0.05 eV/Å, so either may be a shelf and no true minimum. The saddle's mode hardly changes the reacting Si–H distance, so it's mainly another motion, such as a turn, a slide or an approach to the slab.", "top_above_the_reactants_eV": {"rev-vdW-DF2": 0.3, "r²SCAN+rVV10": 0.3, "optB88-vdW": 0.33, "RPBE": 0.46, "range": "0.16 eV, 46% of their mean size (0.03 eV without RPBE)"}, "top_above_the_free_molecule_eV": {"rev-vdW-DF2": -0.22, "r²SCAN+rVV10": -0.19, "optB88-vdW": -0.29, "RPBE": 0.72, "range": "1.01 eV, 285% of their mean size (0.10 eV without RPBE)", "signs": "differ, but only by RPBE's"}, "reaction_energy_eV": {"rev-vdW-DF2": -1.23, "r²SCAN+rVV10": -1.5, "optB88-vdW": -0.97, "RPBE": -0.72, "range": "0.78 eV, 71% of their mean size (0.53 eV without RPBE)", "signs": "agree"}, "rates": {"about": "By transition-state theory, at kT/h over the highest in free energy of the top and the two sides, with no tunnelling, diffusion or count of equivalent paths. Where two fragments meet, a constant is per site, and is to be multiplied by both coverages. The adsorbate's atoms vibrate harmonically on a rigid slab, with imaginary modes and those under 50 cm⁻¹ raised to that, which understates the entropy of what is loosely bound.", "°C": [200, 300, 400], "forward": {"rev-vdW-DF2_zero_point_change_to_the_top_eV": -0.02, "rev-vdW-DF2_prefactor_over_the_top_at_300_°C_per_s": "9.4e+11", "log10_rate_constant_per_s": {"rev-vdW-DF2": [9.0, 9.5, 9.9], "r²SCAN+rVV10": [9.0, 9.6, 9.9], "optB88-vdW": [8.7, 9.2, 9.6], "RPBE": [7.3, 8.1, 8.7], "range": [1.7, 1.5, 1.2], "range_without_RPBE": [0.3, 0.4, 0.3]}}, "backward": {"rev-vdW-DF2_zero_point_change_to_the_top_eV": 0.05, "rev-vdW-DF2_prefactor_over_the_top_at_300_°C_per_s": "2.3e+14", "log10_rate_constant_per_s": {"rev-vdW-DF2": [-2.6, 0.4, 2.6], "r²SCAN+rVV10": [-5.4, -1.9, 0.6], "optB88-vdW": [-0.2, 2.4, 4.2], "RPBE": [1.1, 3.5, 5.1], "range": [6.5, 5.4, 4.5], "range_without_RPBE": [5.2, 4.3, 3.6]}}, "from_the_gas": {"about": "Of an ideal gas that is trapped at every collision, and then either leaves or takes this step, on 15 sites a nm².", "collisions_per_site_and_s_at_10_Pa": [8400.0, 7600.0, 7000.0], "log10_chance_per_collision": {"rev-vdW-DF2": [-2.2, -2.5, -2.6], "r²SCAN+rVV10": [-2.6, -2.8, -2.9], "optB88-vdW": [-1.5, -1.9, -2.1], "RPBE": [-12.2, -10.7, -9.7], "range": [10.7, 8.8, 7.6], "range_without_RPBE": [1.1, 0.9, 0.8]}}}, "in_rev-vdW-DF2": {"apart": {"Si3H8*": "no bond to the slab", "H*": "H to 1 Mo and 1 Si", "SiH3SiH2SiH2*": "Si to 1 Si; Si to 1 Mo and 1 Si; H to 1 Mo and 1 Si; H to 1 Si"}, "along_the_path": {"before": {"eV_against_the_top_on_the_structures_mesh": -0.28, "parting_Si1–H2_Å": 1.49, "bonded": "no bond to the slab"}, "top": {"eV_against_the_top_on_the_structures_mesh": 0.0, "parting_Si1–H2_Å": 1.53, "bonded": "no bond to the slab"}, "after": {"eV_against_the_top_on_the_structures_mesh": -0.68, "parting_Si1–H2_Å": 2.26, "bonded": "Si to 1 Mo and 2 Si; H to 1 Mo and 1 Si"}}, "at_the_top": {"bonds_to_the_slab_Å": "none, and the nearest contact is 2.19 Å", "own_bonds_Å": {"Si1–H2": 1.53, "Si1–H3": 1.5, "Si1–H4": 1.5, "Si1–Si5": 2.35, "Si5–H6": 1.5, "Si5–H7": 1.5, "Si5–Si8": 2.35, "Si8–H9": 1.49, "Si8–H10": 1.5, "Si8–H11": 1.49}, "bader_charge_e": -0.01, "bader_charges_e": {"Si1": 1.83, "Si5": 1.3, "Si8": 1.97}, "work_function_eV": {"clean": 5.07, "with_it": 4.56}, "largest_move_of_a_slab_atom_Å": 0.21, "wavenumbers_cm-1": "22 30 43 58 60 84 101 113 296 312 374 401 440 445 537 555 651 658 772 793 836 877 895 899 905 1838 2087 2119 2130 2134 2147 2151 2160", "structure_Å": "Si1 0.00 0.00 2.53; H2 -0.13 -0.24 1.02; H3 -1.38 -0.13 3.10; H4 0.50 1.39 2.73; Si5 1.48 -1.63 3.36; H6 1.75 -1.31 4.80; H7 2.77 -1.53 2.61; Si8 0.51 -3.76 3.19; H9 -0.27 -4.04 4.44; H10 -0.44 -3.79 2.03; H11 1.54 -4.83 3.00"}}, "notes": ["Si3H8* is taken as it lands from the gas, with no full bond from its Si to the slab. A form with one may be much lower, and may be the one in which it lands on another face.", "In RPBE the reactant lies above the free molecule at this structure, so that method's rates here mean little."], "doubts": ["Some of these results are doubtful; see the notes after them."], "notes_on_the_results": {"doubts": ["SiH3SiH2SiH2* is 0.17 eV higher in rev-vdW-DF2 in the lowest pose found with no bond past the usual limit.", "On a rigid slab the saddle has no imaginary mode, so its lowest one is left out of the rates."]}, "run_times": ["a search for a fragment's poses with the learned potential PET-MAD (71 atoms): 670 s on 16 vCPUs (Intel Xeon).", "a search for a step's saddles with the learned potential PET-MAD (71 atoms): 1,000 s on 16 vCPUs (AMD EPYC).", "rev-vdW-DF2 search for a saddle and its ends in our DFT code, with the learned potential PET-MAD choosing the steps, 2 runs (71 atoms): 638 to 671 s each on 16 vCPUs (Intel Xeon).", "rev-vdW-DF2 relaxation of a slab in our DFT code (60 atoms): 35 s on 16 vCPUs (Intel Xeon).", "rev-vdW-DF2 single point on a slab in our DFT code, with a search for lower electronic states, 3 runs (60 to 71 atoms): 21 to 359 s each on 16 vCPUs (AMD EPYC, Intel Xeon).", "r²SCAN+rVV10 single point on a slab in our DFT code, with a search for lower electronic states, 2 runs (60 to 71 atoms): 94 s each on 16 vCPUs (Intel Xeon).", "optB88-vdW single point on a slab in our DFT code, with a search for lower electronic states, 2 runs (60 to 71 atoms): 27 to 38 s each on 16 vCPUs (AMD EPYC, Intel Xeon).", "RPBE single point on a slab in our DFT code, with a search for lower electronic states, 2 runs (60 to 71 atoms): 19 to 33 s each on 16 vCPUs (AMD EPYC, Intel Xeon).", "searches for saddles and their ends with a learned potential, and not DFT (71 atoms): 46 s on one shared H100.", "rev-vdW-DF2 force constants of an adsorbate by finite differences in our DFT code, 2 runs (71 atoms): 443 to 491 s each on 16 vCPUs (AMD EPYC, Intel Xeon)."]}